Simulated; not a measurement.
{"step": "Hf(Cp)* → Hf* + (Cp)*", "abbreviations": {"Cp": "cyclopentadienyl, C5H5"}, "face": "HfSi(210)", "about": "Part of a network of reactions for the thermal atomic layer deposition of HfSi on itself. The slab was cut from the crystal at rev-vdW-DF2's lattice (a = 6.878, b = 3.778, c = 5.234 Å), and is 6.0 Å thick, with its lowest 42% of atoms held and Si outermost. In rev-vdW-DF2 it had the lowest surface energy of 39 endings of 9 low-index faces that aren't polar, each in its smallest cell, at chemical potentials midway between those of the film's equilibria with its two neighbouring solids. In rev-vdW-DF2's tests of this slab with Cl, CO and an adatom, a finer k-mesh than the energies' moved an energy of adsorption by up to 0.004 eV (0.2%), a wider cell (where the site was the same) by 0.009 eV (0.5%), and more held layers by 0.07 eV (4.1%), where the percentages are of those energies' mean size.", "method": "Plane-wave PAW DFT in our DFT code. rev-vdW-DF2 made the structures and vibrations, from starts that learned potentials proposed, and r²SCAN+rVV10, optB88-vdW and RPBE are single points on those structures. optB88-vdW is close kin to rev-vdW-DF2, so their agreement shows little, and RPBE has no dispersion, so it binds large fragments too weakly. A star marks what is adsorbed. Each fragment is alone in its cell on a clean face, where a film that grows is crowded and rough. Energies are electronic, with no zero-point energy unless they say so. The slab is Hf24Si24, with its lowest 20 atoms held, in a cell of 1.07 nm² by 22.5 Å, with a dipole correction. Its k-mesh is 2×2 shifted for structures and 3×3 for energies, which are extrapolated from a Gaussian smearing of 0.2 eV. Each energy had a search for lower electronic states. rev-vdW-DF2's also tested for a magnet, and the other methods have spin only where it found one. Wavenumbers are with the slab held still, so by the reduced mass the stretch of a bond to one of its atoms is too low, by up to about half where that atom is much the lighter. Reactants and products are each at their lowest found, and apart, from runs that aren't among those timed here. Atoms count as bonded within 1.22 times the sum of their covalent radii plus 0.1 Å, and hollows of different stacking aren't told apart.", "search": "The learned potential PET-MAD began 32 scans, and refined the lowest, which it also tried at 24 other places. Another learned potential climbed from 32 copies of the lowest tops. DFT tried 2 of the lowest paths, and a lower one may exist. Moves between sites and conformers are taken to be faster than the step. One calculator jumped between all these structures, which is the likely cause of any warning on its trajectory's energy.", "known_errors": ["Against 15 barriers of small molecules on Ru, Rh, Ir and NiAl, derived from measurements (three are those of functionals that match molecular beams, one of them RPBE), the mean absolute error was 0.41 eV (46% of the mean size) in rev-vdW-DF2, 0.50 (55%) in r²SCAN+rVV10, 0.35 (39%) in optB88-vdW and 0.16 (18%) in RPBE. On average rev-vdW-DF2 put the 7 from the gas 0.56 eV (77%) too low, the 5 splittings on the surface 0.29 eV (31%) too low and the 3 recombinations 0.28 eV (22%) too high. In rev-vdW-DF2, 29 differences between them of over 0.2 eV (0.87 on average) were 58% off, and 86% had the right sign. So rev-vdW-DF2 missed our pass mark (0.2 eV and 25%, with differences under 50% off and 85% right in sign). RPBE met it. Trends between faces are barely tested. No measured case had a halogen, a precursor or a large ligand, or was on Mo or a silicide.", "In all 26 whole reactions that were checked against tabulated enthalpies (of metal halides, carbonyls and RuO₄), all four methods put the way from the gaseous precursor to the film too far uphill, by a mean 1.6 to 1.9 eV a molecule (47% to 57% of the mean size). Their spread doesn't show this error, and how it's shared among the steps is unknown.", "A random 162 steps were searched again on PET-MAD alone, about three times as hard and from another seed. In rev-vdW-DF2 its top was over 0.1 eV lower (about 14% of a typical barrier) in 24, and that much higher in 11. Only 10 of the lower ones were converged saddles that lead to the products, and those were at most 0.5 eV lower.", "As a test of the program alone, VASP made r²SCAN+rVV10 single points on the same structures for 1099 steps of smaller fragments without spin. Its barriers differed from our DFT code's by a mean 0.004 eV (0.6% of their mean size), and by at most 0.03."], "outcome": "The top is a saddle that was converged on DFT's forces, with a negative curvature along its mode. DFT relaxations from its two sides gave the structures before and after it. Those could stop at 0.05 eV/Å, so either may be a shelf and no true minimum.", "top_above_the_reactants_eV": {"rev-vdW-DF2": 2.06, "r²SCAN+rVV10": 2.36, "optB88-vdW": 1.99, "RPBE": 2.19, "range": "0.37 eV, 17% of their mean size (0.37 eV without RPBE)"}, "reaction_energy_eV": {"rev-vdW-DF2": 1.49, "r²SCAN+rVV10": 1.83, "optB88-vdW": 1.45, "RPBE": 1.68, "range": "0.38 eV, 24% of their mean size (0.38 eV without RPBE)", "signs": "agree"}, "rates": {"about": "By transition-state theory, at kT/h over the highest in free energy of the top and the two sides, with no tunnelling, diffusion or count of equivalent paths. Where two fragments meet, a constant is per site, and is to be multiplied by both coverages. The adsorbate's atoms vibrate harmonically on a rigid slab, with imaginary modes and those under 50 cm⁻¹ raised to that, which understates the entropy of what is loosely bound.", "°C": [200, 300, 400], "forward": {"rev-vdW-DF2_zero_point_change_to_the_top_eV": -0.04, "rev-vdW-DF2_prefactor_over_the_top_at_300_°C_per_s": "1.1e+13", "log10_rate_constant_per_s": {"rev-vdW-DF2": [-8.5, -4.7, -2.1], "r²SCAN+rVV10": [-11.7, -7.4, -4.3], "optB88-vdW": [-7.7, -4.1, -1.5], "RPBE": [-9.9, -5.8, -3.0], "range": [4.0, 3.3, 2.8], "range_without_RPBE": [4.0, 3.3, 2.8]}}, "backward": {"rev-vdW-DF2_zero_point_change_to_the_top_eV": -0.06, "rev-vdW-DF2_prefactor_over_the_top_at_300_°C_per_s": "9.7e+12", "log10_rate_constant_per_s": {"rev-vdW-DF2": [7.5, 8.5, 9.2], "r²SCAN+rVV10": [7.9, 8.9, 9.5], "optB88-vdW": [7.9, 8.9, 9.5], "RPBE": [8.2, 9.1, 9.7], "range": [0.7, 0.6, 0.5], "range_without_RPBE": [0.4, 0.4, 0.3]}}}, "in_rev-vdW-DF2": {"apart": {"Hf(Cp)*": "Hf to 4 Hf and 2 Si; C to 1 Hf", "Hf*": "Hf to 4 Hf and 2 Si", "(Cp)*": "C to 1 Hf (×5)"}, "along_the_path": {"before": {"eV_against_the_top_on_the_structures_mesh": -0.56, "parting_Hf1–C2_Å": 2.44, "bonded": "Hf to 4 Hf and 2 Si; C to 1 Hf"}, "top": {"eV_against_the_top_on_the_structures_mesh": 0.0, "parting_Hf1–C2_Å": 3.37, "bonded": "Hf to 4 Hf and 2 Si; C to 1 Hf (×2)"}, "after": {"eV_against_the_top_on_the_structures_mesh": -0.6, "parting_Hf1–C2_Å": 4.13, "bonded": "Hf to 4 Hf and 2 Si; C to 1 Hf (×5)"}}, "at_the_top": {"bonds_to_the_slab_Å": {"Hf1–Si(s)": [2.48, 2.72], "Hf1–Hf(s)": [3.08, 3.1, 3.25, 3.59], "C6–Hf(s)": [2.53], "C8–Hf(s)": [2.52]}, "own_bonds_Å": {"C2–C4": 1.41, "C4–C6": 1.42, "C6–C8": 1.43, "C2–C10": 1.41, "C8–C10": 1.43}, "bader_charge_e": -0.04, "bader_charges_e": {"Hf1": 0.54, "C2": -0.09, "C4": -0.09, "C6": -0.21, "C8": -0.21, "C10": -0.07}, "work_function_eV": {"clean": 4.4, "with_it": 3.92}, "d_band_centre_of_the_bonded_atoms_when_clean_eV": 1.41, "largest_move_of_a_slab_atom_Å": 0.46, "wavenumbers_cm-1": "67i 50 52 72 78 120 147 149 267 578 587 698 720 741 810 813 822 847 981 992 1027 1044 1113 1229 1329 1335 1399 1417 2997 3111 3117 3125 3133", "structure_Å": "Hf1 0.00 0.00 1.31; C2 -2.39 -1.75 2.89; H3 -1.65 -1.03 3.25; C4 -3.72 -1.45 2.53; H5 -4.18 -0.46 2.51; C6 -4.40 -2.67 2.25; H7 -5.48 -2.78 2.16; C8 -3.45 -3.73 2.40; H9 -3.68 -4.80 2.43; C10 -2.21 -3.15 2.77; H11 -1.28 -3.69 2.96; Si(s) -0.23 -0.02 -1.17; Hf(s) -2.88 0.03 -0.83; Hf(s) 2.16 1.18 -0.82; Hf(s) 1.59 -1.99 -0.41; Hf(s) -0.77 2.48 -0.39; Si(s) -1.08 -2.08 -0.06; Hf(s) -3.56 -3.21 -0.07"}}, "run_times": ["a search for a fragment's poses with the learned potential PET-MAD (59 atoms): 413 s on 16 vCPUs (Intel Xeon).", "a search for a step's saddles with the learned potential PET-MAD (59 atoms): 1,361 s on 16 vCPUs (AMD EPYC).", "rev-vdW-DF2 search for a saddle and its ends in our DFT code, with the learned potential PET-MAD choosing the steps (59 atoms): 1,270 s on 16 vCPUs (Intel Xeon).", "rev-vdW-DF2 relaxation of a slab in our DFT code (48 atoms): 69 s on 16 vCPUs (Intel Xeon).", "rev-vdW-DF2 single point on a slab in our DFT code, with a search for lower electronic states, 3 runs (48 to 59 atoms): 25 to 579 s each on 16 vCPUs (Intel Xeon).", "r²SCAN+rVV10 single point on a slab in our DFT code, with a search for lower electronic states, 2 runs (48 to 59 atoms): 90 to 341 s each on 16 vCPUs (AMD EPYC, Intel Xeon).", "optB88-vdW single point on a slab in our DFT code, with a search for lower electronic states, 2 runs (48 to 59 atoms): 50 to 64 s each on 16 vCPUs (AMD EPYC).", "RPBE single point on a slab in our DFT code, with a search for lower electronic states, 2 runs (48 to 59 atoms): 24 to 68 s each on 16 vCPUs (AMD EPYC).", "searches for saddles and their ends with a learned potential, and not DFT (59 atoms): 26 s on one shared H100.", "rev-vdW-DF2 force constants of an adsorbate by finite differences in our DFT code, 2 runs (59 atoms): 502 to 611 s each on 16 vCPUs (AMD EPYC, Intel Xeon)."]}